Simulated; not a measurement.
{"series": "Ions by the loss of X from TiFX2, in the gas", "what_changes": "the ligand X", "about": "These values are gathered from the members' own records, and the series may have further members that aren't given here. A pair of members is compared in the methods that have both. The methods disagree on it if two put it in opposite orders, each by more than any stated margin, and it's otherwise too close to tell if one is within that margin. Signs are counted likewise. A percentage is null where the mean size is within the margin. Agreement between methods doesn't show that they're right.", "quantities": [{"quantity": "the threshold at 0 K of dissociative attachment, with the electron on what is lost, in eV", "methods_and_checks": ["A threshold is the least energy that an electron has to bring for the parts at rest, with no barrier or resonance calculated, and a negative one means that the step gives out energy. Single points in PySCF, in a triple-zeta basis with diffuse functions (quadruple zeta for CCSD(T)), on ωB97X-D3(BJ) structures, with a shared spin–orbit shift and, unless the value is vertical, zero-point energy. A member may never have been made. Each ion has the lowest form that any start reached. Other isomers weren't searched for, and may lie lower. Thresholds of attachment aren't checked against measurements."], "members": [{"member": "e⁻ + TiH2F → TiHF + H⁻ (X = H)", "note": "In ωB97M-V, TiH2F slid away from the electronic state that it started in.", "ωB97M-V": 1.91, "PBE0-D3(BJ)": 1.96, "r²SCAN-D4": 1.97, "B2GP-PLYP-D3(BJ)": 2.1, "CCSD(T)": 2.07}, {"member": "e⁻ + TiFCl2 → TiFCl + Cl⁻ (X = Cl)", "ωB97M-V": 1.02, "PBE0-D3(BJ)": 1.13, "r²SCAN-D4": 1.27, "B2GP-PLYP-D3(BJ)": 1.15, "CCSD(T)": 1.25}, {"member": "e⁻ + TiF(OH)2 → TiF(OH) + OH⁻ (X = OH, hydroxo)", "ωB97M-V": 3.4, "PBE0-D3(BJ)": 3.44, "r²SCAN-D4": 3.54, "B2GP-PLYP-D3(BJ)": 3.39, "CCSD(T)": 3.53}], "agreement": {"margin": 0.05, "all methods": {"on_each_member's_sign": {"agree": 3, "disagree": 0}, "on_each_pair's_order": {"agree": 3, "disagree": 0}}, "PBE0-D3(BJ) against ωB97M-V": {"on_each_member's_sign": {"agree": 3, "disagree": 0}, "on_each_pair's_order": {"agree": 3, "disagree": 0}, "mean_difference": 0.0667, "mean_absolute_difference_as_percent_of_the_mean_size": 3.2, "mean_absolute_difference_in_changes_between_members_as_percent_of_their_mean_size": 2.9}, "r²SCAN-D4 against ωB97M-V": {"on_each_member's_sign": {"agree": 3, "disagree": 0}, "on_each_pair's_order": {"agree": 3, "disagree": 0}, "mean_difference": 0.15, "mean_absolute_difference_as_percent_of_the_mean_size": 7.1, "mean_absolute_difference_in_changes_between_members_as_percent_of_their_mean_size": 8.0}, "B2GP-PLYP-D3(BJ) against ωB97M-V": {"on_each_member's_sign": {"agree": 3, "disagree": 0}, "on_each_pair's_order": {"agree": 3, "disagree": 0}, "mean_difference": 0.103, "mean_absolute_difference_as_percent_of_the_mean_size": 5.2, "mean_absolute_difference_in_changes_between_members_as_percent_of_their_mean_size": 8.4}, "CCSD(T) against ωB97M-V": {"on_each_member's_sign": {"agree": 3, "disagree": 0}, "on_each_pair's_order": {"agree": 3, "disagree": 0}, "mean_difference": 0.173, "mean_absolute_difference_as_percent_of_the_mean_size": 8.2, "mean_absolute_difference_in_changes_between_members_as_percent_of_their_mean_size": 4.2}}}, {"quantity": "the threshold at 0 K of dissociative ionisation, in eV", "methods_and_checks": ["A threshold is the least energy that an electron has to bring for the parts at rest, with no barrier or resonance calculated, and a negative one means that the step gives out energy. Single points in PySCF, in a triple-zeta basis with diffuse functions (quadruple zeta for CCSD(T)), on ωB97X-D3(BJ) structures, with a shared spin–orbit shift and, unless the value is vertical, zero-point energy. A member may never have been made. Each ion has the lowest form that any start reached. Other isomers weren't searched for, and may lie lower. The check that follows covers only the members that are marked as within it. On 16 measured thresholds of dissociative ionisation (of halomethanes, three hydrides and three carbonyls), ωB97M-V is off by a mean of 0.25 eV (2.1%), which passes the limit of 3% that was set beforehand, as do its trends."], "members": [{"member": "e⁻ + TiH2F → TiHF⁺ + H + 2 e⁻ (X = H)", "note": "In ωB97M-V, TiH2F slid away from the electronic state that it started in.", "ωB97M-V": 10.28, "PBE0-D3(BJ)": 10.2, "r²SCAN-D4": 10.29, "B2GP-PLYP-D3(BJ)": 10.26, "CCSD(T)": 10.41}, {"member": "e⁻ + TiFCl2 → TiFCl⁺ + Cl + 2 e⁻ (X = Cl)", "note": "In PBE0-D3(BJ) and r²SCAN-D4, TiFCl⁺ slid away from the electronic state that it started in.", "ωB97M-V": 12.58, "PBE0-D3(BJ)": 12.6, "r²SCAN-D4": 12.72, "B2GP-PLYP-D3(BJ)": 12.64, "CCSD(T)": 12.75}, {"member": "e⁻ + TiF(OH)2 → TiF(OH)⁺ + OH + 2 e⁻ (X = OH, hydroxo)", "ωB97M-V": 12.36, "PBE0-D3(BJ)": 12.31, "r²SCAN-D4": 12.45, "B2GP-PLYP-D3(BJ)": 12.44, "CCSD(T)": 12.62}], "agreement": {"margin": 0.05, "all methods": {"on_each_member's_sign": {"agree": 3, "disagree": 0}, "on_each_pair's_order": {"agree": 3, "disagree": 0}}, "PBE0-D3(BJ) against ωB97M-V": {"on_each_member's_sign": {"agree": 3, "disagree": 0}, "on_each_pair's_order": {"agree": 3, "disagree": 0}, "mean_difference": -0.0367, "mean_absolute_difference_as_percent_of_the_mean_size": 0.4, "mean_absolute_difference_in_changes_between_members_as_percent_of_their_mean_size": 4.3}, "r²SCAN-D4 against ωB97M-V": {"on_each_member's_sign": {"agree": 3, "disagree": 0}, "on_each_pair's_order": {"agree": 3, "disagree": 0}, "mean_difference": 0.08, "mean_absolute_difference_as_percent_of_the_mean_size": 0.7, "mean_absolute_difference_in_changes_between_members_as_percent_of_their_mean_size": 5.7}, "B2GP-PLYP-D3(BJ) against ωB97M-V": {"on_each_member's_sign": {"agree": 3, "disagree": 0}, "on_each_pair's_order": {"agree": 3, "disagree": 0}, "mean_difference": 0.04, "mean_absolute_difference_as_percent_of_the_mean_size": 0.5, "mean_absolute_difference_in_changes_between_members_as_percent_of_their_mean_size": 4.3}, "CCSD(T) against ωB97M-V": {"on_each_member's_sign": {"agree": 3, "disagree": 0}, "on_each_pair's_order": {"agree": 3, "disagree": 0}, "mean_difference": 0.187, "mean_absolute_difference_as_percent_of_the_mean_size": 1.6, "mean_absolute_difference_in_changes_between_members_as_percent_of_their_mean_size": 5.7}}}, {"quantity": "the threshold at 0 K of dissociative attachment, with the electron on what remains, in eV", "methods_and_checks": ["A threshold is the least energy that an electron has to bring for the parts at rest, with no barrier or resonance calculated, and a negative one means that the step gives out energy. Single points in PySCF, in a triple-zeta basis with diffuse functions (quadruple zeta for CCSD(T)), on ωB97X-D3(BJ) structures, with a shared spin–orbit shift and, unless the value is vertical, zero-point energy. A member may never have been made. Each ion has the lowest form that any start reached. Other isomers weren't searched for, and may lie lower. Thresholds of attachment aren't checked against measurements."], "members": [{"member": "e⁻ + TiH2F → TiHF⁻ + H (X = H)", "note": "In ωB97M-V, TiH2F slid away from the electronic state that it started in. The quartet of TiHF⁻ lies too close to its doublet to be sure of its spin. Its own record has more doubts.", "ωB97M-V": 2.0, "PBE0-D3(BJ)": 1.89, "r²SCAN-D4": 1.99, "B2GP-PLYP-D3(BJ)": 2.05, "CCSD(T)": 2.04}, {"member": "e⁻ + TiFCl2 → TiFCl⁻ + Cl (X = Cl)", "note": "The methods disagree on the spin of TiFCl⁻: the quartet is lower in PBE0-D3(BJ) and r²SCAN-D4, by up to 0.04 eV. The relaxed TiFCl⁻ is taken as the doublet in every method. In the reference determinant of B2GP-PLYP-D3(BJ), TiFCl⁻ is a mixture of spins (⟨S²⟩ is 0.93, against 0.75 for a pure doublet), which makes B2GP-PLYP-D3(BJ) less sure.", "ωB97M-V": 3.38, "PBE0-D3(BJ)": 3.64, "r²SCAN-D4": 3.83, "B2GP-PLYP-D3(BJ)": 3.58, "CCSD(T)": 3.55}, {"member": "e⁻ + TiF(OH)2 → TiF(OH)⁻ + OH (X = OH, hydroxo)", "note": "In the reference determinant of B2GP-PLYP-D3(BJ), TiF(OH)⁻ is a mixture of spins (⟨S²⟩ is 1.01, against 0.75 for a pure doublet), which makes B2GP-PLYP-D3(BJ) less sure.", "ωB97M-V": 4.34, "PBE0-D3(BJ)": 4.46, "r²SCAN-D4": 4.63, "B2GP-PLYP-D3(BJ)": 4.51, "CCSD(T)": 4.52}], "agreement": {"margin": 0.05, "all methods": {"on_each_member's_sign": {"agree": 3, "disagree": 0}, "on_each_pair's_order": {"agree": 3, "disagree": 0}}, "PBE0-D3(BJ) against ωB97M-V": {"on_each_member's_sign": {"agree": 3, "disagree": 0}, "on_each_pair's_order": {"agree": 3, "disagree": 0}, "mean_difference": 0.09, "mean_absolute_difference_as_percent_of_the_mean_size": 5.0, "mean_absolute_difference_in_changes_between_members_as_percent_of_their_mean_size": 15.8}, "r²SCAN-D4 against ωB97M-V": {"on_each_member's_sign": {"agree": 3, "disagree": 0}, "on_each_pair's_order": {"agree": 3, "disagree": 0}, "mean_difference": 0.243, "mean_absolute_difference_as_percent_of_the_mean_size": 7.7, "mean_absolute_difference_in_changes_between_members_as_percent_of_their_mean_size": 19.7}, "B2GP-PLYP-D3(BJ) against ωB97M-V": {"on_each_member's_sign": {"agree": 3, "disagree": 0}, "on_each_pair's_order": {"agree": 3, "disagree": 0}, "mean_difference": 0.14, "mean_absolute_difference_as_percent_of_the_mean_size": 4.3, "mean_absolute_difference_in_changes_between_members_as_percent_of_their_mean_size": 6.4}, "CCSD(T) against ωB97M-V": {"on_each_member's_sign": {"agree": 3, "disagree": 0}, "on_each_pair's_order": {"agree": 3, "disagree": 0}, "mean_difference": 0.13, "mean_absolute_difference_as_percent_of_the_mean_size": 4.0, "mean_absolute_difference_in_changes_between_members_as_percent_of_their_mean_size": 6.0}}}]}